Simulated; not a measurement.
{"formula": "Na2HgPb", "space_group": "F-43m", "property": "Seebeck coefficient against doping and temperature", "of": {"carriers": "electrons"}, "method": {"name": "Boltzmann equation at a constant relaxation time, on HSE06's bands with spin–orbit coupling, as our own script fitted them to its levels and r²SCAN's", "program": "The DFT code and BoltzTraP2 26.3.1", "known_error": "In our tests on five undoped semimetals at 300 K, it had the wrong sign in two, and missed the measured coefficients by 8 to 79 μV/K, while it gave another, Fe₂VAl, a false gap of about 1 eV. In later tests with the DFT code on ScAs and WSi₂, whose bands overlap by over 1 eV, it had the right signs, and missed their small coefficients by up to 7 μV/K. Our only test on a doped crystal whose bands overlap by over 0.1 eV in r²SCAN was Cu₃SbSe₄, which is really a semiconductor, and there it missed measured coefficients by up to 370 μV/K."}, "notes": ["Each mass is that of one parabolic band with as many electrons and the same conductivity or Seebeck coefficient. Those are of the electrons alone, and count the undoped crystal's own among them.", "While one sign of carrier conducts, the coefficient depends on how the relaxation time changes with energy, and not on its length. The second set of values has scattering in proportion to the density of states, which in doped crystals missed measurements by more, nearly always falling short, and sometimes had the wrong sign. Among undoped semimetals it had the measured sign in CoSi, NbP, NbAs, TaAs and ScAs, but on r²SCAN's bands not in Fe₂VAl.", "Doping only moves the Fermi level in the static crystal's bands, which is crude at 10²¹ per cm³. Phonon drag and polarons are left out, and whether the crystal can be so doped or so heated isn't calculated."], "caution": "Some of these results are doubtful; see the notes after them.", "values": {"net_doping_per_cm3": [1e+18, 1e+19, 1e+20, 1e+21], "seebeck_coefficient_microvolt_per_K": {"300 K": [-24, -24, -26, -32], "600 K": [-47, -47, -51, -59], "900 K": [-65, -66, -70, -81]}, "seebeck_coefficient_with_scattering_by_density_of_states_microvolt_per_K": {"300 K": [10, 10, 13, -7], "600 K": [11, 12, 12, -3], "900 K": [14, 14, 13, 1]}, "conductivity_over_relaxation_time_1e18_per_ohm_m_s": {"300 K": [74, 74, 80, 140], "600 K": [76, 77, 82, 140], "900 K": [80, 81, 86, 140]}, "undoped_seebeck_coefficient_microvolt_per_K": {"300 K": -23, "600 K": -47, "900 K": -65}, "undoped_seebeck_coefficient_with_scattering_by_density_of_states_microvolt_per_K": {"300 K": 10, "600 K": 11, "900 K": 14}, "undoped_conductivity_over_relaxation_time_1e18_per_ohm_m_s": {"300 K": 74, "600 K": 76, "900 K": 80}, "undoped_carriers_of_each_sign_per_cm3": {"300 K": 3.5e+20, "600 K": 3.7e+20, "900 K": 4.2e+20}, "fermi_level_above_the_conduction_band_bottom_eV": {"300 K": [0.23, 0.23, 0.25, 0.39], "600 K": [0.21, 0.21, 0.23, 0.38], "900 K": [0.19, 0.19, 0.21, 0.36]}, "conductivity_mass_in_electron_masses": {"300 K": [0.24, 0.24, 0.25, 0.29], "600 K": [0.25, 0.25, 0.26, 0.29], "900 K": [0.27, 0.27, 0.27, 0.3]}, "seebeck_mass_in_electron_masses": {"300 K": [0.91, 0.92, 1.0, 1.6], "600 K": [1.0, 1.1, 1.1, 1.5], "900 K": [1.2, 1.2, 1.2, 1.6]}, "highest_power_factor_over_relaxation_time_1e10_W_per_m_K2_s": {"300 K": 14, "600 K": 49, "900 K": 94}, "doping_at_that_power_factor_per_cm3": {"300 K": 1e+21, "600 K": 1e+21, "900 K": 1e+21}, "seebeck_coefficient_at_that_power_factor_microvolt_per_K": {"300 K": -32, "600 K": -59, "900 K": -81}, "overlap_of_these_bands_eV": 1.23}, "structure": {"cell": {"a": 7.365}, "sites": [["Na", "4a", 0, 0, 0], ["Na", "4c", 0.25, 0.25, 0.25], ["Hg", "4b", 0.5, 0.5, 0.5], ["Pb", "4d", 0.75, 0.75, 0.75]], "relaxed_in": "r²SCAN", "starting_structure": "a calculated one from the Materials Cloud three-dimensional crystals database, as copied in the data set Massive Atomic Diversity"}, "ground_state": {"method": "r²SCAN", "program": "dft", "energy_above_hull_meV_per_atom": 18, "magnetic_order": "none"}, "notes_on_the_results": {"notes": ["The bands are r²SCAN's, corrected by a fit to HSE06's own levels at 56 k-points. Near the edges the fit misses a point that is left out of it by about 3 meV, on average.", "The bands have an overlap of 1.23 eV, against an overlap of 1.16 eV in r²SCAN with spin–orbit coupling. A narrow gap or an overlap can change much with the method, and these results with it.", "Within 0.3 eV of their bottom, the conduction bands have minima at L (4 valleys) and at a point near k = (0.83, 0, 0) (6 valleys, 0.23 eV higher). Here k is in the reciprocal axes of the conventional cell. Valleys with a barrier of under 15 meV between them count as one.", "BoltzTraP2 interpolated the bands from 608 k-points that symmetry leaves distinct, and misses further points in and around the overlap by about 3 meV.", "If the real crystal has a gap, even HSE06 may leave it too narrow or closed, since the structure was relaxed without one, which can move the bonds that set it.", "The undoped crystal's own electrons and holes change the coefficient by 10 μV/K or more up to 10²¹ per cm³ at 300 K, up to 10²¹ at 600 K and up to 10²¹ at 900 K, and the second set's often at heavier doping and lower temperature too. Those values hang on the overlap, and on giving electrons and holes the same relaxation time.", "The undoped values hang on the overlap, and the coefficient above all on the assumption that electrons and holes have the same relaxation time. At 300, 600 and 900 K the two sets disagree even in its sign, so the bands alone don't settle it.", "The highest power factor is sought among the dopings of 10¹⁷ to 10²¹ per cm³ that give the coefficient the carriers' own sign, and leave the Fermi level within 0.5 eV of the overlap. At 300, 600 and 900 K it is still rising at one of those limits. At 300, 600 and 900 K its coefficient is under 100 μV/K in size, so the carriers' own conduction of heat would leave a poor thermoelectric.", "The remaining notes are on the crystal's structure and ground state.", "Spin–orbit coupling takes the ground state's density of states at the Fermi level from 0.14 to 0.11 per eV per atom."]}, "run_times": {"this_property": ["r²SCAN+SOC single point with band energies, 5 runs (4 atoms, 8×8×8 k-mesh): from 13 s (bands at 8 k-points) to 25 s (bands at 52 k-points) on 4 vCPUs (AMD EPYC), summing to 82 s.", "r²SCAN+SOC single point with band energies, 5 runs (4 atoms, 8×8×8 k-mesh): from 12 s (bands at 126 k-points) to 15 s (bands at 116 k-points) on 16 vCPUs (AMD EPYC), summing to 66 s.", "Gaussian-process model of a hybrid's correction to the bands, 3 runs: 2 s each on 4 vCPUs (Intel Xeon), summing to 6 s.", "HSE06+SOC single point with band energies, 2 runs (4 atoms, 4×4×4 k-mesh, light settings): 40 s (bands at 20 k-points) and 44 s (bands at 28 k-points) on 16 vCPUs (AMD EPYC).", "BoltzTraP2, band interpolation and Boltzmann transport (4 atoms, 8 bands, 608 irreducible k-points): 19 s on 4 vCPUs (Intel Xeon).", "BoltzTraP2, band interpolation and search for valleys (4 atoms, 8 bands, 608 irreducible k-points): 19 s on 4 vCPUs (Intel Xeon).", "Together these used 48 vCPU-minutes."]}}